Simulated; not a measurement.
{"formula": "Y2Fe2Ga2C", "space_group": "C2/m", "property": "altermagnetism and spin splitting", "method": {"name": "r²SCAN", "program": "dft", "known_error": "Its classing of a given order agreed with a second analysis for all 137 antiferromagnets in our tests, so it is as sure as the calculated order and structure."}, "notes": ["These values belong to the calculated collinear order, which may well not be the real one, and another order would have others.", "The remaining notes are on the crystal's structure and ground state.", "r²SCAN puts the magnetic metals Cr, Fe and Co too low in energy beside many of their compounds, so one that has been made can seem unstable, most of all where that element is among its competing phases.", "r²SCAN can give a metal moments that are too large, or that the real one lacks, and can choose the wrong order."], "structure": {"cell": {"a": 10.877, "b": 3.708, "c": 7.227, "beta": 126.04}, "sites": [["Y", "4i", 0.4369, 0, 0.7208], ["Fe", "4i", 0.1953, 0, 0.0696], ["Ga", "4i", 0.145, 0, 0.6748], ["C", "2a", 0, 0, 0]], "relaxed_in": "r²SCAN", "starting_structure": "a calculated one, made by putting other elements into a structure from the Materials Project or the Crystallography Open Database and relaxing it with the learned potential PET-OMat"}, "values": {"is_altermagnet": false, "largest_spin_moment_within_a_sphere_μB": 2.23}, "ground_state": {"method": "r²SCAN", "program": "dft", "energy_above_hull_meV_per_atom": 21, "magnetic_order": "antiferromagnetic"}, "notes_on_the_results": {"notes": ["In the calculated order, spins are parallel out to 3.71 Å, and opposed in all of the Fe–Fe pairs at 3.75 Å and in all at 5.27 Å. The real crystal's pattern can be another.", "It isn't an altermagnet, since a translation takes one spin's atoms to the other's, which makes the two spins' bands the same at every k-point. None of the orders that were searched is one."]}}